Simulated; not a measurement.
{"material": "monolayer BiOBr on Y(0001)", "family": "contacts to monolayer semiconductors", "design": {"channel": "BiOBr", "contact": "Y", "face": null}, "method": "r²SCAN+rVV10 with PAW at 420 eV and 0.1 eV of Gaussian smearing relaxes one sheet on a slab at least 6.5 Å thick, from a structure that the learned potential PET-MAD has chosen and relaxed. A metal's values are the mean of two thicknesses. The free sheet's band edges are HSE06's, with spin–orbit shifts from r²SCAN in VASP.", "check_against_measurements": {"summary": "Against published spectra of 18 monolayers on clean conductors (such as those of Bruix et al.), hole barriers were 0.20 eV off (root mean square, and 0.64 at worst), and the change from one channel to another 0.13 eV off, while three monolayer transistors' electron barriers (Xing et al. and Liu et al.) were 0.16 to 0.63 eV under the calculated ones. The change from one contact to another is much less sure: in those spectra it was 0.23 eV off, no better than predicting no change (0.20), and in devices, mostly of thicker flakes that were calculated as one sheet, it was 0.34 eV off against 0.42, a gain that rests on one laboratory's series, with only 5 of 14 large calculated changes measured at half their size or more. One more measured contact gave no result, as its relaxation didn't settle. A later comparison, with one spectrum each of MoSSe, WSSe, PtTe₂, phosphorene, arsenene and PbI₂ (such as that of Sakano et al.), was worse: their hole barriers were 0.38 eV off (0.73 for phosphorene), and a change of channel 0.41 eV, against 0.73 for predicting none. Beyond those, only the dichalcogenides of Mo and W, PtSe₂, InSe and GaSe were compared. The other properties, the metallic compounds and most of the other contacts weren't.", "properties": {"electron barrier": {"bar": "missed, with an error of 0.23 eV in a change of contact in spectra, against 0.20 for predicting no change, though it met the bar in devices and, over all the spectra, for a change of channel", "least_change_taken_as_resolved": "0.45 eV"}, "hole barrier": {"bar": "missed, with an error of 0.23 eV in a change of contact in spectra, against 0.20 for predicting no change, though it met the bar in devices and, over all the spectra, for a change of channel", "least_change_taken_as_resolved": "0.45 eV"}}, "failed": {"a barrier's change between two contacts, against spectra": "an error in a change of 0.23 eV, against a bar of 0.40 and 0.20 for predicting no change, though it beat that against devices"}}, "no_result": "The atoms were still rearranging after 50 steps of relaxation.", "run_times": ["starting structure from the learned potential PET-MAD, 2 runs (156 to 174 atoms): 143 to 149 s each on 16 vCPUs (AMD EPYC).", "r²SCAN+rVV10 relaxation in our DFT code, 6 runs (156 to 174 atoms): 5,272 to 5,659 s each on 60 vCPUs (AMD EPYC)."]}